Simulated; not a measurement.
{"formula": "TmH3", "space_group": "P-3c1", "property": "dielectric response", "method": {"name": "r²SCAN perturbation theory, at 0 K", "program": "our DFT code", "known_error": "In our tests against measurements, in r²SCAN, electronic permittivities were typically 5% off (81 crystals), but no tested crystal had 4f in the core without being an oxide."}, "notes": ["HSE06, or a U, can also open a gap in a crystal that is really a metal, and an insulator's response then doesn't apply to it.", "The remaining notes are on the crystal's structure and ground state.", "Tm is calculated as trivalent, with its 4f electrons held in the core, so their moment and levels are left out. Its PAW file is pslibrary's, regenerated with an added f projector that was set by agreement with VASP.", "Tm's empty 4f level may really lie below the conduction band, and narrow the gap."], "caution": "Some of these results are doubtful; see the notes after them.", "structure": {"cell": {"a": 6.173, "c": 6.453}, "sites": [["Tm", "6f", 0.3376, 0, 0.25], ["H", "2a", 0, 0, 0.25], ["H", "4d", "1/3", "2/3", 0.1878], ["H", "12g", 0.0326, 0.3532, 0.9097]], "relaxed_in": "r²SCAN", "starting_structure": "a calculated one from the Materials Project"}, "values": {"static_permittivity": null, "electronic_permittivity": null, "ionic_permittivity": null, "refractive_index": null, "principal_refractive_indices": null, "birefringence": null, "reflectance_below_the_gap": null, "electronic_polarisability_Å3_per_formula_unit": null, "static_permittivity_tensor": null, "electronic_permittivity_tensor": null, "born_charges_e": null, "infrared_active_frequencies_cm-1": null, "permittivity_that_each_adds": null, "other_optical_frequencies_cm-1": null, "highest_polar_longitudinal_frequency_cm-1": null}, "ground_state": {"method": "r²SCAN", "program": "our DFT code", "energy_above_hull_meV_per_atom": 0, "magnetic_order_without_4f_moments": "none"}, "notes_on_the_results": {"notes": ["No permittivity is given. In r²SCAN the crystal has no gap, so it screens a steady field completely.", "The crystal has no gap in r²SCAN, and a separate run found one of 0.12 eV in HSE06.", "The remaining notes are on the crystal's structure and ground state.", "The ground state's bands, in r²SCAN, touch or overlap only slightly, and that functional can close a real gap."]}}